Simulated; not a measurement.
{"formula": "BiVO4", "space_group": "I4_1/a", "property": "a calculation that gave no result", "of": {"calculation": "a search for hops in a learned potential", "settings": {"ion": "O", "by": "interstitial"}}, "method": {"name": "a search for hops in a learned potential, for the crystal as relaxed in r²SCAN", "program": "UPET 0.3.1, and the DFT code"}, "notes": ["The remaining notes are on the crystal's structure and ground state.", "With spin–orbit coupling a gap in r²SCAN is usually too narrow, so it needn't be nearer the real one than the gap without."], "structure": {"origin_choice": 2, "cell": {"a": 5.121, "c": 11.621}, "sites": [["Bi", "4a", 0, 0.25, 0.125], ["V", "4b", 0, 0.25, 0.625], ["O", "16f", 0.1391, 0.0011, 0.7037]], "relaxed_in": "r²SCAN", "starting_structure": "a calculated one from the Materials Project"}, "ground_state": {"method": "r²SCAN", "program": "dft", "energy_above_hull_meV_per_atom": 0, "magnetic_order": "none"}, "notes_on_the_results": {"notes": ["No barrier is given for interstitial O, since the search in the learned potential failed to reach the saddle of a hop that may decide the barrier, and a second search, in PET-OMat, gave no sound path either. So DFT had no sound path to calculate. The search ran in the learned potential PET-MAD, in a supercell of 72 atoms that repeats every 10.0 Å, with the crystal's lattice held. The interstitial and its saddles were then relaxed again in a cell of 288 atoms (15.5 Å), whose energies are given. The potential has no notion of charge. The interstitial can rest in several forms. Form A is at (0.14, 0.14, 0.75), with 1 V at 1.85 Å and 1 O at 1.46 Å. Form B, which is as low, is at (0.39, 0.11, 0.00), with 1 V at 1.85 Å and 1 O at 1.46 Å. Form C, which is 0.18 eV higher, is at (0.11, 0.66, 0.06), with 1 O at 1.42 Å. Form D, which is 0.17 eV higher, is at (0.41, 0.14, 0.19), with 1 O at 1.42 Å. Energies are counted from the interstitial's lowest form. The interstitial's lowest hops are one from form A to form D, in which 2 atoms move together, by 0.92 and 0.76 Å, with its saddle at 0.19 eV; one from form B to form C, in which 2 atoms move together, by 0.90 and 0.81 Å, at 0.20 eV; one from form A to form D, in which 2 atoms move together, by 2.64 and 0.92 Å, at 0.74 eV; one from form B to form D, in which 2 atoms move together, by 3.04 and 0.90 Å, at 1.93 eV in the smaller cell; one from form A to form C, in which 2 atoms move together, by 3.02 and 0.92 Å, at 1.93 eV in the smaller cell. A saddle that is given only for the smaller cell couldn't be followed into the larger. Of 40 candidate hops, 6 were followed to a saddle. As the potential relaxes them, without DFT, the hops that it followed to a saddle cross the crystal along a, or along a like direction in a separate row at 1.93 eV, which is at best an upper limit. That figure doesn't count as a value. Halfway along, and roughly relaxed by the potential in the smaller cell, 2 hops whose saddles weren't reached lie at 0.37 eV and 0.38 eV. The search broke down there, so that is no result. Their bands had their highest images at 0.82 eV and 1.19 eV when given up, which is no result either. The search was then repeated with PET-OMat as the potential. As the potential relaxes them, without DFT, the hops that it followed to a saddle cross the crystal along a, or along a like direction in a separate row at 0.91 eV, which is at best an upper limit. That figure doesn't count as a value. Halfway along, and roughly relaxed by the potential in the smaller cell, 3 hops whose saddles weren't reached lie at 0.08 eV (though its saddle is probably over 0.41), 0.25 eV (though its saddle is probably over 0.41) and 0.54 eV. The search broke down there, so that is no result. One of their bands had its highest image at 17.97 eV when given up, which is no result either. Every barrier, place, length and energy here, but the perfect crystal's, comes from structures that the learned potential relaxed and DFT didn't. Fixed settings of the search for hops, unless a run says otherwise: BFGS relaxes the defect's forms to 0.015 eV/Å or for 150 steps, whichever comes first. A band starts with 5 to 9 images between its ends, and has springs of 1 eV/Å² and the improved tangent. FIRE moves it to 0.3 eV/Å or for 25 steps, and then, with its top image climbing and looser limits for the others, to 0.04 eV/Å or for 80 steps. A band that passes a resting place is split there. A top image that hasn't settled is then moved on its own, by BFGS. A hop is given up if its ends relax to other places, if over 0.12 eV/Å is left on its top image, or if an atom jumps over 2.2 Å between images. In a larger cell BFGS relaxes each form and saddle to 0.01 eV/Å or for 110 steps, with a saddle kept from moving along its band. Any band still running 120 minutes into the search is stopped, and so is any relaxation at 180 minutes. Within one search, any second potential only recalculates the energies, with no atom moved, and its figures aren't given here.", "The remaining notes are on the crystal's structure and ground state.", "The crystal's relaxation began in space group C2/c with 12 atoms in the primitive cell, and ended within 0.03 Å of the higher symmetry of space group I4_1/a.", "Without spin–orbit coupling, a wide gap in r²SCAN of an oxide of Bi is typically within about 10% of the measured edge of absorption."]}, "run_times": {"this_calculation": ["The learned potential PET-MAD, relaxations and nudged elastic bands for an interstitial's hops (73 atoms, at least 6 paths, minima and saddles relaxed again with 289 atoms): 83 min on 16 vCPUs (Intel Xeon).", "The learned potential PET-OMat, relaxations and nudged elastic bands for an interstitial's hops (73 atoms, at least 7 paths, minima and saddles relaxed again with 289 atoms): 51 min on 16 vCPUs (Intel Xeon).", "Together these used 36 vCPU-hours."]}}